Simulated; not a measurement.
{"formula": "Cs2NaTlCl4", "space_group": "P2/m", "property": "refractive index and optical absorption", "method": {"name": "r²SCAN+rVV10 by independent particles, moved to HSE06's gap, without excitons, local fields, phonons or spin–orbit coupling", "program": "dft", "known_error": "In our tests on 54 crystals with direct gaps over 1.2 eV, it missed the refractive index measured below the gap by 3% on average, while Abbe numbers were about a quarter too high, and absorption near the edge was often only half the measured."}, "notes": ["If p, d or f levels of Tl form a band edge, spin–orbit coupling mixes them, which can brighten a weak or forbidden transition, though not one that parity forbids, and can shrink the spread between polarisations.", "The onsets share the error of HSE06's gap. In our tests on ten halides of Tl or Pb, HSE06 without spin–orbit coupling missed the measured gap by 0.3 eV on average, either way.", "In our tests on five halides of Tl or Pb, HSE06's gap with the coupling was 0.4 to 1.0 eV narrower than the measured one.", "Coordinates of k are in the reciprocal axes of the conventional cell.", "The remaining notes are on the crystal's structure and ground state.", "Without spin–orbit coupling, the gap in r²SCAN+rVV10 of a halide of Tl or Pb is typically about 10% too narrow.", "With spin–orbit coupling a gap in r²SCAN+rVV10 is usually too narrow, so it needn't be nearer the real one than the gap without."], "caution": "Some of these results are doubtful; see the notes after them.", "values": {"refractive_index_at_long_wavelengths": 1.72, "electronic_permittivity": 2.96, "refractive_index_at_589_nm": 1.75, "refractive_index_at_589_nm_by_polarisation": {"nearly perpendicular to the ab plane": 1.75, "along b": 1.75, "at 9° from a": 1.76}, "birefringence_at_long_wavelengths": 0.015, "birefringence_at_589_nm": 0.016, "abbe_number": 31, "onset_of_direct_absorption_at_1_per_μm_eV": 4.8, "onset_above_band_gap_eV": 0.26, "onset_of_direct_absorption_at_10_per_μm_eV": 5.22, "direct_absorption_at_589_nm_per_μm": 0, "efficiency_of_an_ideal_solar_cell_0.5_μm_thick_by_direct_absorption_percent": 0.0}, "structure": {"cell": {"a": 7.909, "b": 4.515, "c": 7.955, "beta": 108.7}, "sites": [["Cs", "1a", 0, 0, 0], ["Cs", "1e", 0.5, 0.5, 0], ["Na", "1f", 0, 0.5, 0.5], ["Tl", "1g", 0.5, 0, 0.5], ["Cl", "2m", 0.2204, 0, 0.7074], ["Cl", "2n", 0.24, 0.5, 0.2879]], "relaxed_in": "r²SCAN+rVV10", "starting_structure": "a calculated one from the Alexandria database"}, "ground_state": {"method": "r²SCAN+rVV10", "program": "dft", "energy_above_hull_meV_per_atom": 74, "magnetic_order": "none"}, "notes_on_the_results": {"notes": ["Every transition is moved up by 0.65 eV, which makes the least direct gap 4.69 eV, as in HSE06. The band gap in HSE06 is 4.54 eV, and without phonons nothing is absorbed between the two.", "The transition across r²SCAN+rVV10's least direct gap, at the zone-boundary point k = (0, 0, 0.5), is weak: its Kane energy 2|p|²/m is 0.88 eV, as a mean over polarisations. The first transition at that point whose mean Kane energy is 1 eV or more lies 1.11 eV higher.", "Some polarisation reaches 1 per μm at 4.71 eV, and at 5.17 eV all of them do, a spread of 0.46 eV. The first polarisation lies perpendicular to the ab plane and the last along b, 90° apart.", "Up to 12 eV, the mean ε₂, smoothed by 0.1 eV, has peaks of 1.0 at 5.4 eV, 3.7 at 7.1 eV, 2.9 at 9.3 eV and 2.9 at 10.4 eV.", "Spin–orbit coupling, which is left out, narrows the least direct gap by 0.17 eV, and may move the onsets by as much."]}, "run_times": {"this_property": ["HSE06 single point with band energies (8 atoms, 16 k-points, bands at 1 k-point): 7 s on 16 vCPUs (Intel Xeon).", "r²SCAN+rVV10 single point with independent-particle optics (8 atoms, 54 k-points, 81 bands, k·p interpolation between the k-points): 59 s on 4 vCPUs (Intel Xeon).", "r²SCAN+rVV10 single point with independent-particle optics (8 atoms, 54 k-points, 1 k-point for the optics, 23 empty bands): 43 s on 4 vCPUs (Intel Xeon).", "Together these used 8.7 vCPU-minutes."]}}